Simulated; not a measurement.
{"formula": "Ba3Sr4Mg", "space_group": "P4/mmm", "property": "orbital make-up of the electronic states", "method": {"name": "r²SCAN, with Löwdin's projections of the states", "program": "our DFT code", "known_error": "In our tests on 61 crystals, our DFT code and VASP agreed within 0.05 eV on a centre and 1 point on a share nine times in ten, but another choice of orbitals often changes a share by 10 to 60% of itself, and typically moves a centre by 0.1 eV, or by 0.3 for an early metal's d and 0.7 for a metal's p."}, "notes": ["Our DFT code projects the states on free atoms' orbitals, made orthogonal by Löwdin's method, and our own script averages over energy, so counts and shares are approximate."], "caution": "The crystal's structure or ground state is in some doubt; see the notes after the results.", "structure": {"cell": {"a": 4.245, "c": 24.704}, "sites": [["Ba", "1a", 0, 0, 0], ["Ba", "2g", 0, 0, 0.2771], ["Sr", "2h", 0.5, 0.5, 0.1367], ["Sr", "2h", 0.5, 0.5, 0.4158], ["Mg", "1b", 0, 0, 0.5]], "relaxed_in": "r²SCAN", "starting_structure": "a calculated one from the Alexandria database"}, "values": {"filled_shells": null, "shares_at_the_fermi_level_percent": null}, "ground_state": {"method": "r²SCAN", "program": "our DFT code", "energy_above_hull_meV_per_atom": 23, "magnetic_order": "ferrimagnetic", "kind_of_order_is_decided_in_this_method": false}, "notes_on_the_results": {"notes": ["A run for this analysis departs from the ground state's: the energy differs by over 25 meV per atom and a moment differs by 0.17 μB. So one of the two isn't converged, or they are in different states. For that reason its figures, which follow, don't count as the crystal's values. Filled states per atom, of the shells that this analysis covers, with their centre, and in brackets their mean energies around the 10% and the 90% mark: Ba 5p, 6.0 electrons at −14.78 eV (−14.96 to −14.64). Energies are from the Fermi level, and states are counted down to −17 eV. A shell may have gaps between its marks, and a little weight in a distant band can pull either one far out.", "A run for this analysis departs from the ground state's: the energy differs by over 25 meV per atom and a moment differs by 0.17 μB. So one of the two isn't converged, or they are in different states. For that reason its figures, which follow, don't count as the crystal's values. States at the Fermi level, per eV and per atom of each element: Ba 5d 0.956 and Sr 4d 0.641. So the states there are 43% Ba 5d, 39% Sr 4d and 18% in other orbitals. The d shells of Ba and Sr are wide enough to take in part of their neighbours' states, so their shares can be too high. All the states, of both spins, per eV and atom: 0.828 at the Fermi level. Below it they average 1.108 over 0.3 eV and 0.889 over 1.5 eV, and above it 1.799 and 1.658. Averaged over about 0.1 eV, the curve that gives those means has 1.443 at its own Fermi level, so the figures at the Fermi level depend much on how the states are smeared and sampled. Within 1.5 eV of the Fermi level, and averaged over about 0.1 eV, that density is highest (1.93) at +0.15 eV. It is lowest (0.49) at the lower end of that range.", "The remaining notes are on the crystal's structure and ground state.", "DFT often gives a metal weak moments that the real one lacks, so this one's may not be real."]}, "run_times": {"this_property": ["Our DFT code, r²SCAN single point with density of states, 8 runs (8 atoms, 768-point k-mesh for the density of states, spin-polarised): from 98 s (243 k-points) to 2.6 min (507 k-points) on 16 vCPUs (AMD EPYC), summing to 16 min.", "Of these, the runs added for the analysis of the shells (methods run: r²SCAN) used 2.0 vCPU-hours.", "Of these, the runs added for the analysis of the Fermi level (methods run: r²SCAN) used 2.2 vCPU-hours.", "A calculation may also rest on runs that weren't added for it."]}}